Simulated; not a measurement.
{"material": "amorphous SiO₂/largely crystalline HfO₂ with an oxide layer of 75% B and 25% Nb", "family": "dipole layers between amorphous silica and largely crystalline hafnia", "design": {"dopant": "Nb", "codopant": "B", "share": 75}, "added_cations_1e14_per_cm2": {"B": 5.44, "Nb": 1.81}, "method": "Learned potentials made this structure. NEP89 quenched the two films, and PET-MAD relaxed them, and then, with every mass set to 25 u, melted the middle of the stack at 5000 K, held it at 3200 K for 4.5 ps, cooled it to 1400 K in 9 ps and then to 100 K, and relaxed it. r²SCAN at 500 eV (PAW, Γ point, dipole correction) then relaxed it for up to 12 steps, towards 0.12 eV/Å. Atoms tagged 0 stayed where the potentials put them, and those tagged 2 moved as one body. The undoped stacks' and crystalline oxides' values were calculated beforehand in the DFT code, with the same PAW files. A threshold shift is the vacuum step of a blank, which is the same stack with a layer of HfO₂, less this stack's.", "check_against_measurements": "This method missed its check: for six elements, differences between mean shifts were 0.32 V off, where 0.25 was allowed and predicting no change gives 0.44. That supports a large change's direction, and not its size. The other quantities are unchecked. No measured shift was compared for B. No measured shift was compared for Nb.", "limits": "There is no silicon channel, gate metal or fixed charge, and the layer was put at the interface by hand. The potentials have no explicit long-range electrostatics. PET-MAD's energies favour large dipoles more than r²SCAN's do, so it probably exaggerates differences between layers. The slab's free faces can set its gap. The melt's height is fixed by an assumed volume for each oxide, which the added thickness mostly repeats.", "note": "This is one small glass. Its step scatters from glass to glass by 0.6 to 1.2 V, depending on the layer, so only the mean of many is a prediction. A state's shares are as the DFT code divides it among the atoms, and another division would give other shares.", "zero_of_the_shifts": "The blank only adds HfO₂ to HfO₂, which should shift nothing, yet its vacuum step lies 0.26 ± 0.05 V from that of the stack with no layer, for an unknown cause. So the zero of these shifts is unsure by about that much, and those from the blank were mostly more negative than the measured ones. This layer's mean shift is negative from the blank and positive from the stack with no layer, so the calculation doesn't show which way it moves a threshold.", "threshold_shift_of_all_cells_V": {"mean": -0.099, "standard_error": 0.079, "cells": 126, "mean_from_the_stack_with_no_layer": 0.168}, "r2SCAN": {"vacuum_step_hafnia_less_silica_eV": -3.149, "slab_gap_eV": 0.381, "highest_filled_state_shares": {"Si": 0.07, "O": 0.93, "Hf": 0.0, "B": 0.0, "Nb": 0.0}, "lowest_empty_state_shares": {"Si": 0.0, "O": 0.32, "Hf": 0.07, "B": 0.02, "Nb": 0.59}, "threshold_shift_V": 1.753, "largest_force_left_eV_per_angstrom": 0.137, "dopants": {"B": {"effective_coordination_number": 2.94, "oxygen_bond_angstrom": 1.371, "share_of_its_oxygens_on_Si": 0.21, "share_of_its_oxygens_on_Hf": 0.5}, "Nb": {"effective_coordination_number": 4.64, "oxygen_bond_angstrom": 1.918, "share_of_its_oxygens_on_Si": 0.11, "share_of_its_oxygens_on_Hf": 0.67}}, "Si_O_Si_bridges": 44, "oxygens_on_one_Si": 8, "O_O_bonds": 0}, "structure_from_the_learned_potentials": {"cell_angstrom": [10.5, 10.5, 29.0], "elements": "Si O O Si O O O O O O O O O O Si O O O O Si O Si O Si O O O Si O O Si O Si Si O O O O O Si O O Si Si Si Si Si O O O O O O Si Si O O O Si Si Si Si O O O O O O Si Si O O O O Hf O O Hf Hf O O Hf O O O O O Hf Hf O O Hf Hf O O Hf O O O O O Hf O O O Hf Hf Hf O O Hf O O O Hf O O O O O O O O Hf O Hf Hf Hf Hf O O O O O O O O Hf Hf Hf Hf O O O O O B B O O B Nb O O B O B O O B O O O O Nb O", "tags": "1001111100110100100000001010110110011001000101000001100100111100111110012212212222211111122211212111212122211212122211221122112121112212122211111111111111111111111111", "positions_angstrom": [[5.962, 5.57, 9.889], [6.033, 1.217, 6.381], [3.886, 8.082, 8.697], [3.51, 5.882, 11.92], [0.349, 3.595, 11.797], [0.392, 6.385, 11.863], [8.319, 3.096, 11.983], [6.654, 4.189, 10.333], [4.447, 2.524, 8.107], [1.002, 2.716, 5.344], [4.027, 5.266, 13.376], [7.285, 1.445, 10.298], [8.086, 0.843, 8.066], [1.518, 7.874, 9.874], [3.244, 1.565, 8.637], [6.092, 9.52, 7.913], [2.876, 2.532, 12.806], [9.304, 9.105, 8.115], [6.905, 5.936, 6.109], [1.547, 9.244, 5.948], [5.449, 5.414, 8.36], [9.769, 4.477, 8.576], [0.288, 3.91, 7.476], [2.596, 6.413, 6.071], [7.995, 9.292, 10.312], [10.462, 9.365, 5.668], [10.076, 0.25, 10.028], [6.982, 0.121, 7.083], [2.429, 4.929, 11.201], [4.772, 5.93, 10.94], [2.14, 1.703, 5.959], [9.863, 3.198, 14.136], [6.764, 8.357, 10.727], [4.805, 9.402, 8.884], [7.857, 9.764, 6.015], [8.925, 3.354, 9.363], [4.41, 0.703, 11.911], [8.753, 5.523, 7.886], [1.642, 5.239, 5.473], [3.005, 1.512, 11.578], [5.622, 3.816, 6.208], [9.032, 7.354, 6.052], [8.516, 5.862, 6.322], [0.282, 0.052, 11.477], [4.952, 2.414, 6.557], [9.748, 2.703, 12.585], [9.152, 8.893, 6.48], [4.192, 6.049, 6.051], [2.104, 0.169, 5.407], [2.278, 7.878, 5.366], [9.487, 4.816, 5.461], [3.017, 2.155, 10.109], [0.4, 8.99, 11.989], [5.515, 5.344, 6.724], [2.284, 7.912, 8.448], [5.403, 9.169, 10.369], [2.138, 6.531, 7.626], [2.01, 1.713, 7.595], [8.752, 10.257, 9.203], [1.272, 7.709, 11.478], [0.814, 4.982, 11.131], [7.735, 2.953, 10.43], [3.814, 0.082, 8.475], [1.738, 9.137, 7.551], [0.246, 5.167, 9.652], [10.073, 1.103, 12.513], [6.907, 6.906, 10.015], [1.844, 0.42, 11.44], [4.666, 0.423, 13.463], [0.465, 4.179, 5.886], [3.65, 2.209, 5.609], [6.616, 8.018, 12.357], [7.24, 10.121, 23.59], [1.992, 3.11, 23.607], [7.489, 8.405, 19.518], [1.993, 10.115, 23.595], [4.436, 6.607, 23.656], [1.719, 8.464, 19.435], [5.865, 3.11, 22.116], [9.68, 3.114, 23.653], [7.24, 3.117, 23.583], [0.62, 10.115, 22.123], [9.682, 6.617, 23.647], [5.884, 3.134, 19.944], [10.388, 5.338, 15.067], [6.163, 8.356, 18.075], [0.667, 9.786, 15.821], [4.472, 3.267, 18.281], [4.946, 6.628, 18.414], [1.992, 6.617, 23.606], [4.436, 3.105, 23.651], [0.622, 3.116, 22.132], [1.606, 4.763, 19.419], [4.349, 3.659, 16.075], [10.005, 4.865, 21.838], [4.633, 10.009, 18.432], [2.029, 8.363, 21.644], [1.031, 10.198, 20.081], [6.068, 10.083, 20.001], [3.182, 0.215, 14.158], [7.277, 8.364, 21.638], [5.154, 5.122, 14.948], [10.003, 8.366, 21.832], [1.117, 6.671, 20.041], [2.032, 4.867, 21.65], [8.535, 8.365, 23.22], [3.284, 1.358, 23.229], [7.397, 1.379, 19.514], [3.644, 5.188, 18.977], [7.278, 4.873, 21.634], [1.74, 1.47, 19.242], [4.435, 10.107, 23.654], [5.392, 7.507, 14.352], [9.682, 10.115, 23.646], [8.532, 1.365, 23.217], [7.275, 1.366, 21.632], [0.774, 3.048, 20.074], [6.193, 6.598, 20.013], [10.004, 1.368, 21.833], [4.749, 1.358, 21.832], [6.162, 1.389, 17.882], [0.03, 5.248, 18.286], [4.754, 4.861, 21.841], [3.284, 8.357, 23.229], [3.28, 8.318, 15.364], [3.085, 2.523, 14.777], [8.532, 4.865, 23.221], [6.53, 0.801, 15.954], [5.866, 10.111, 22.121], [2.497, 1.392, 16.288], [4.629, 6.622, 16.302], [0.159, 1.067, 17.933], [2.028, 1.37, 21.644], [4.752, 8.359, 21.838], [6.04, 4.832, 17.986], [7.242, 6.616, 23.6], [8.412, 3.046, 19.292], [0.623, 6.616, 22.129], [5.871, 6.611, 22.126], [3.287, 4.858, 23.234], [7.381, 4.696, 19.503], [3.816, 1.312, 19.049], [1.56, 3.713, 14.919], [2.452, 3.224, 18.273], [5.767, 9.755, 13.762], [2.53, 9.82, 17.894], [7.725, 3.764, 15.511], [9.433, 5.47, 16.004], [7.483, 2.46, 15.711], [8.611, 4.412, 16.325], [9.565, 6.18, 18.09], [2.514, 10.055, 15.925], [0.02, 8.559, 18.212], [3.744, 8.127, 19.104], [4.406, 7.636, 15.355], [2.773, 7.356, 12.129], [0.288, 4.062, 14.688], [5.224, 1.623, 14.416], [8.467, 10.152, 19.04], [5.926, 8.422, 13.42], [8.594, 6.506, 19.076], [9.316, 6.596, 16.792], [6.948, 4.526, 14.657], [8.213, 10.24, 16.318], [9.872, 10.053, 17.284], [4.788, 10.216, 16.478]]}, "structure_after_r2SCAN": {"cell_angstrom": [10.5, 10.5, 29.0], "elements": "Si O O Si O O O O O O O O O O Si O O O O Si O Si O Si O O O Si O O Si O Si Si O O O O O Si O O Si Si Si Si Si O O O O O O Si Si O O O Si Si Si Si O O O O O O Si Si O O O O Hf O O Hf Hf O O Hf O O O O O Hf Hf O O Hf Hf O O Hf O O O O O Hf O O O Hf Hf Hf O O Hf O O O Hf O O O O O O O O Hf O Hf Hf Hf Hf O O O O O O O O Hf Hf Hf Hf O O O O O B B O O B Nb O O B O B O O B O O O O Nb O", "tags": "1001111100110100100000001010110110011001000101000001100100111100111110012212212222211111122211212111212122211212122211221122112121112212122211111111111111111111111111", "positions_angstrom": [[5.996, 5.744, 9.851], [6.033, 1.217, 6.381], [3.886, 8.082, 8.697], [3.502, 6.015, 11.832], [0.376, 3.658, 11.682], [0.387, 6.432, 11.838], [8.322, 3.139, 11.987], [6.806, 4.523, 10.453], [4.447, 2.524, 8.107], [1.002, 2.716, 5.344], [4.049, 5.32, 13.306], [6.869, 1.773, 10.253], [8.086, 0.843, 8.066], [1.516, 7.911, 9.876], [3.244, 1.565, 8.637], [6.092, 9.52, 7.913], [2.752, 2.638, 12.686], [9.304, 9.105, 8.115], [6.905, 5.936, 6.109], [1.547, 9.244, 5.948], [5.449, 5.414, 8.36], [9.769, 4.477, 8.576], [0.288, 3.91, 7.476], [2.596, 6.413, 6.071], [7.986, 9.492, 10.312], [10.462, 9.365, 5.668], [10.085, 0.345, 10.006], [6.982, 0.121, 7.083], [2.447, 5.03, 11.142], [4.784, 6.116, 10.906], [2.14, 1.703, 5.959], [9.932, 3.479, 14.037], [6.766, 8.54, 10.692], [4.805, 9.402, 8.884], [7.857, 9.764, 6.015], [8.922, 3.391, 9.408], [4.427, 0.979, 11.71], [8.753, 5.523, 7.886], [1.642, 5.239, 5.473], [2.938, 1.61, 11.463], [5.622, 3.816, 6.208], [9.032, 7.354, 6.052], [8.516, 5.862, 6.322], [0.279, 0.134, 11.458], [4.952, 2.414, 6.557], [9.776, 2.823, 12.524], [9.152, 8.893, 6.48], [4.192, 6.049, 6.051], [2.104, 0.169, 5.407], [2.278, 7.878, 5.366], [9.487, 4.816, 5.461], [2.843, 2.26, 10.021], [0.351, 9.06, 11.958], [5.515, 5.344, 6.724], [2.284, 7.912, 8.448], [5.357, 9.28, 10.397], [2.138, 6.531, 7.626], [2.01, 1.713, 7.595], [8.811, 10.294, 9.138], [1.234, 7.779, 11.467], [0.821, 5.06, 11.052], [7.641, 3.09, 10.442], [3.814, 0.082, 8.475], [1.738, 9.137, 7.551], [0.256, 5.26, 9.588], [10.134, 1.218, 12.513], [6.873, 7.127, 9.923], [1.863, 0.427, 11.423], [4.732, 0.759, 13.251], [0.465, 4.179, 5.886], [3.65, 2.209, 5.609], [6.642, 8.253, 12.344], [7.271, 10.774, 23.317], [2.023, 3.762, 23.335], [7.509, 9.057, 19.241], [2.023, 10.767, 23.322], [4.466, 7.26, 23.384], [1.705, 9.137, 19.137], [5.895, 3.763, 21.843], [9.71, 3.766, 23.381], [7.27, 3.77, 23.311], [0.65, 10.768, 21.851], [9.712, 7.27, 23.374], [5.915, 3.774, 19.666], [10.214, 5.775, 14.754], [6.165, 8.998, 17.826], [0.699, 10.443, 15.505], [4.453, 3.974, 18.008], [4.946, 7.297, 18.218], [2.023, 7.27, 23.333], [4.466, 3.757, 23.378], [0.652, 3.769, 21.86], [1.597, 5.41, 19.118], [4.525, 4.296, 15.885], [10.036, 5.517, 21.565], [4.632, 10.706, 18.167], [2.059, 9.015, 21.371], [1.019, 10.861, 19.808], [6.075, 10.725, 19.753], [3.35, 0.141, 13.872], [7.307, 9.017, 21.366], [5.343, 5.724, 14.755], [10.034, 9.019, 21.559], [1.143, 7.328, 19.771], [2.062, 5.52, 21.378], [8.565, 9.018, 22.948], [3.315, 2.01, 22.956], [7.418, 1.984, 19.227], [3.641, 5.821, 18.741], [7.309, 5.525, 21.362], [1.753, 2.106, 18.88], [4.466, 10.76, 23.381], [5.123, 8.006, 14.142], [9.712, 10.768, 23.374], [8.562, 2.018, 22.945], [7.306, 2.018, 21.359], [0.818, 3.693, 19.792], [6.218, 7.249, 19.77], [10.034, 2.021, 21.561], [4.779, 2.011, 21.56], [6.196, 1.822, 17.604], [0.036, 5.946, 18.001], [4.784, 5.514, 21.568], [3.315, 9.01, 22.957], [3.131, 8.716, 15.56], [3.196, 3.408, 14.385], [8.562, 5.517, 22.948], [6.532, 1.258, 15.653], [5.896, 10.763, 21.848], [2.672, 2.02, 15.7], [4.712, 7.112, 16.154], [0.16, 1.719, 17.596], [2.059, 2.022, 21.371], [4.783, 9.011, 21.566], [6.061, 5.497, 17.763], [7.272, 7.269, 23.327], [8.422, 3.658, 19.043], [0.653, 7.268, 21.856], [5.901, 7.264, 21.854], [3.318, 5.511, 22.961], [7.409, 5.312, 19.228], [3.846, 2.046, 18.762], [1.566, 4.412, 14.569], [2.422, 3.886, 17.91], [5.945, 10.184, 13.597], [2.523, 10.643, 17.685], [7.79, 4.222, 15.384], [9.372, 5.917, 15.782], [7.457, 2.933, 15.491], [8.672, 4.81, 16.249], [9.533, 6.832, 17.786], [2.576, 10.66, 15.603], [0.049, 9.17, 17.881], [3.718, 8.8, 18.808], [4.26, 8.11, 15.286], [2.737, 7.44, 12.147], [0.233, 4.525, 14.425], [5.169, 2.031, 14.164], [8.495, 10.78, 18.79], [5.921, 8.831, 13.3], [8.599, 7.182, 18.794], [9.192, 7.102, 16.474], [7.109, 5.077, 14.527], [8.249, 10.738, 16.037], [9.927, 10.673, 16.931], [4.759, 10.741, 16.211]]}, "run_times": ["melt and quench of 2 cells with the learned potential PET-MAD, 64 runs (166 atoms): 2,622 to 7,358 s each on 4 vCPUs (AMD EPYC, Intel Xeon).", "r²SCAN relaxation, 128 runs (166 atoms): 108 to 1,376 s each on 16 vCPUs (AMD EPYC, Intel Xeon).", "HSE06 single point, 4 runs (166 atoms): 600 to 848 s each on 16 vCPUs (AMD EPYC, Intel Xeon)."]}